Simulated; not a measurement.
{"what": "The passage of one Sn atom through monolayer InSe with one Se vacancy in the upper face.", "series": ["Metals through monolayer InSe with one Se vacancy in the upper face (the metal changes)", "Sn through openings in monolayer InSe (the opening changes)", "Sn through sheets with one chalcogen vacancy in the upper face (the sheet changes)"], "method": "Plane-wave PAW DFT in our DFT code, with a smooth cutoff about 450 eV, Gaussian smearing of 0.01 eV, a dipole correction and a search for lower electronic states at each minimum and top. Structures, and every value that names no other method, are from r²SCAN+rVV10 on Γ alone, at its own lattice constant. The values of HSE06+rVV10, rev-vdW-DF2, RPBE are single points at those structures, and not their own minima or saddles. HSE06's rVV10 has our DFT code's own fitted damping. RPBE has no dispersion. Each value under energies includes the change that r²SCAN+rVV10 gave on a Γ-centred 3×3 k-mesh. The periodic cell is neutral, with one guest, and the sheet free-standing, with no substrate, metal film or field. Energies are static, with no zero-point or thermal terms, and with collinear spin and no spin–orbit coupling.", "search": "The learned potential PET-MAD-S 1.6 proposed the structures: it dropped the atom on up to ten spots of each face (or of one, where they're alike) and put it at 16 random places in the sheet, all within 2.9 Å of the defect's middle, and relaxed 5 ways through, of which 2 had their minima relaxed in DFT. The minima and tops given here were then relaxed in r²SCAN+rVV10, with every atom free and the cell fixed, the tops by a climbing elastic band. The atom was also dropped into the widest channel in r²SCAN+rVV10 itself. The path is the lowest over all those hops, which may be joined through copies by symmetry. Hops that looked far lower than the highest weren't climbed. No path was tried on which the atom stays behind in place of one of the sheet's, so a lower route may exist.", "lab_check": "The barriers are unchecked, as we found no measured one for a metal's passage through a known opening. Against related measurements, mostly on supported sheets or bulk crystals, r²SCAN+rVV10 missed two of our marks. Taking a top under the free atom's energy plus 0.3 eV as passable, it gave 4 of 5 reported outcomes (3 of them inferred with DFT's help), but not the only one that was blocked, Au at bilayer silica. For K on graphene it gave a binding 46% (0.46 eV) stronger, and a height just over 7% lower, than those on graphite, against marks of 25% and 7%. It met our marks on 6 bond lengths in graphene's holes (1.2% off on average; 4 are EXAFS fits of N-doped carbon powders) and on adatoms' sites and magnetism (5 of 6 right, but not Co's site).", "known_errors": "The search can miss a lower path or minimum. A second one, with other random starts and twice the effort, moved 5 of 58 random cases' barriers by over 0.1 eV: one down by 0.4 eV (53%), and four up by 8 to 14%. Another learned potential led DFT to a barrier over 0.1 eV lower in 2 of 27 (by 4 to 5%), and to such a deeper minimum in 1 of 28 (by 7% of its binding). Cells about twice as large moved 10 barriers by 0.05 eV on average (1.5% of their mean, but 45% of the smallest), and their binding energies by up to 7%, though the cases that depend most on the k-mesh weren't among them. In 4 cases VASP, on the same structures, differed by up to 0.02 eV in the barrier (at most 8%) and up to 0.13 eV in the binding energy (29% of that one).", "definitions": "A minimum counts if the guest has pulled none of the sheet's atoms from its place and lies within 3.7 Å of the defect's axis, or else only where no other was found. A landing is the lowest such one that an atom dropped from that side relaxed into, which can lie within the sheet, or at which the proposed paths stopped at over 3.2 Å from the middle on that side, if the way from there has the same top. A barrier is the path's top over that landing, so it leaves out the energy to get away again afterwards. The binding energy is the free atom's and the empty sheet's, less that of the deepest minimum that counts, which needn't lie on the path. A height is over the sheet's middle plane, as that lies about the atom. The solid metal is β-Sn. An atom is out of its place if it has lost over half of its bonds or, except at a landing, if the guest has taken its site. Such exchanges weren't searched for, and can lie much deeper.", "empty_sheet": {"cell": "In32Se31", "unstrained_lattice_constant_A": 4.007, "faces_are_alike": false, "widest_straight_channel_radius_to_the_nuclei_A": 2.16, "cell_moment_muB": {"r²SCAN+rVV10": 0.0, "HSE06+rVV10": 0.0, "rev-vdW-DF2": 0.0, "RPBE": 0.0}, "highest_filled_and_lowest_empty_level_from_the_upper_vacuum_eV": {"r²SCAN+rVV10": [-5.92, -4.2], "HSE06+rVV10": [-6.11, -4.07]}, "about": "This is the lowest form that was found from starts near the plain cut. One whose atoms have hopped to other sites could be lower.", "largest_move_as_the_opening_relaxed_A": 0.35}, "free_atom_moment_muB": {"r²SCAN+rVV10": 2.0, "HSE06+rVV10": 2.0, "rev-vdW-DF2": 2.0, "RPBE": 2.0}, "outcome": "A trap lies on the path, out of which the atom has to climb about 2.6 eV in r²SCAN+rVV10, more than the barrier from above. In r²SCAN+rVV10 the cell's moment is 2 μB at the upper landing and 0 at the top, so the barrier assumes that the spin changes freely on the way.", "energies": {"barrier_from_above_eV": {"r²SCAN+rVV10": 2.38, "HSE06+rVV10": 2.25, "rev-vdW-DF2": 1.75, "RPBE": 1.97}, "barrier_from_below_eV": {"r²SCAN+rVV10": 1.82, "HSE06+rVV10": 1.78, "rev-vdW-DF2": 1.89, "RPBE": 2.15}, "binding_energy_eV": {"r²SCAN+rVV10": 3.02, "HSE06+rVV10": 3.3, "rev-vdW-DF2": 2.6, "RPBE": 1.71}, "top_over_the_free_atom_eV": {"r²SCAN+rVV10": -0.21, "HSE06+rVV10": -0.38, "rev-vdW-DF2": -0.62, "RPBE": 0.26}, "top_over_the_deepest_minimum_eV": {"r²SCAN+rVV10": 2.8, "HSE06+rVV10": 2.92, "rev-vdW-DF2": 1.98, "RPBE": 1.97}, "deepest_minimum_over_the_solid_metal_eV": {"r²SCAN+rVV10": 0.37}, "top_over_the_solid_metal_eV": {"r²SCAN+rVV10": 3.18}, "deepest_minimum_over_an_adatom_on_the_perfect_sheet_eV": {"r²SCAN+rVV10": -1.79, "HSE06+rVV10": -1.99, "rev-vdW-DF2": -1.09, "RPBE": -0.79}, "top_over_an_adatom_on_the_perfect_sheet_eV": {"r²SCAN+rVV10": 1.02, "HSE06+rVV10": 0.93, "rev-vdW-DF2": 0.89, "RPBE": 1.18}}, "landing_from_above": {"nearest_neighbours_A": {"In": [3.02, 3.02, 3.02]}, "guest_hirshfeld_moment_muB": 0.81, "guest_bader_charge_e": 0.09, "largest_move_of_a_sheet_atom_A": 0.19, "cell_moment_muB": {"r²SCAN+rVV10": 2.0, "HSE06+rVV10": 2.0, "rev-vdW-DF2": 2.0, "RPBE": 2.0}, "highest_filled_and_lowest_empty_level_from_the_upper_vacuum_eV": {"r²SCAN+rVV10": [-5.73, -4.91], "HSE06+rVV10": [-5.92, -4.81]}}, "top_of_the_path": {"nearest_neighbours_A": {"Se": [2.7, 2.87, 2.88], "In": [3.07]}, "guest_hirshfeld_moment_muB": 0.0, "guest_bader_charge_e": 0.77, "sheet_bonds_opened": ["In–Se from 2.65 to 5.52 Å"], "largest_move_of_a_sheet_atom_A": 1.9, "cell_moment_muB": {"r²SCAN+rVV10": 0.0, "HSE06+rVV10": 0.0, "rev-vdW-DF2": 0.0, "RPBE": 0.0}, "highest_filled_and_lowest_empty_level_from_the_upper_vacuum_eV": {"r²SCAN+rVV10": [-5.36, -4.61], "HSE06+rVV10": [-5.5, -4.51]}, "energy_of_bending_the_sheet_alone_eV": 3.69}, "structures": {"about": "Cartesian positions in Å, from r²SCAN+rVV10, of the guest and of 24 of the sheet's atoms about its way.", "cell": [[16.03, 0.0, 0.0], [-8.015, 13.882, 0.0], [0.0, 0.0, 19.0]], "empty": ["In -1.70 0.98 1.35", "In -1.94 1.12 -1.46", "Se 0.00 0.00 -2.88", "Se -1.94 3.34 2.62", "Se -2.00 3.47 -2.66", "In 0.00 -1.97 1.35", "In 0.00 -2.24 -1.46", "Se 1.92 -3.35 2.62", "Se 2.01 -3.47 -2.66", "In 1.70 0.98 1.35", "In 1.94 1.12 -1.46", "Se 3.86 0.01 2.62", "Se 4.01 0.00 -2.66", "Se 1.94 3.34 2.62", "Se 2.00 3.47 -2.66", "In 4.00 -2.31 1.38", "In 4.02 -2.32 -1.40", "Se -3.86 0.01 2.62", "Se -4.01 0.00 -2.66", "In -1.97 -5.74 1.42", "In -4.00 -2.31 1.38", "In -4.02 -2.32 -1.40", "Se -1.92 -3.35 2.62", "Se -2.01 -3.47 -2.66"], "landing_from_above": ["Sn 0.00 0.00 3.52", "In -1.86 1.07 1.40", "In -1.98 1.14 -1.40", "Se 0.00 0.00 -2.73", "Se -1.99 3.44 2.65", "Se -2.00 3.47 -2.66", "In 0.00 -2.15 1.40", "In 0.00 -2.29 -1.40", "Se 1.98 -3.44 2.65", "Se 2.01 -3.47 -2.66", "In 1.85 1.07 1.40", "In 1.98 1.14 -1.40", "Se 3.97 0.00 2.65", "Se 4.01 0.00 -2.66", "Se 1.99 3.44 2.65", "Se 2.00 3.47 -2.66", "In 4.01 -2.32 1.39", "In 4.01 -2.32 -1.39", "Se -3.98 0.00 2.65", "Se -4.01 0.00 -2.66", "In -2.00 -5.78 1.39", "In -4.01 -2.32 1.39", "In -4.01 -2.32 -1.39", "Se -1.98 -3.44 2.64", "Se -2.00 -3.47 -2.66"], "top_of_the_path": ["Sn 0.00 -1.78 -2.77", "In -1.59 1.12 1.30", "In -1.91 1.21 -1.52", "Se 0.00 0.86 -3.34", "Se -1.95 3.43 2.62", "Se -2.04 3.59 -2.63", "In 0.00 -1.74 1.29", "In -0.01 -3.92 -0.56", "Se 1.91 -3.36 2.53", "Se 2.15 -3.68 -2.65", "In 1.60 1.12 1.30", "In 1.91 1.21 -1.52", "Se 3.76 0.07 2.55", "Se 3.96 -0.02 -2.71", "Se 1.95 3.43 2.62", "Se 2.04 3.59 -2.63", "In 3.99 -2.27 1.37", "In 4.04 -2.32 -1.40", "Se -3.76 0.07 2.55", "Se -3.96 -0.02 -2.71", "In -2.03 -5.80 1.46", "In -3.99 -2.27 1.37", "In -4.04 -2.32 -1.40", "Se -1.91 -3.36 2.53", "Se -2.16 -3.69 -2.64"]}, "run_times": ["relaxation with r²SCAN+rVV10 in our DFT code (4 atoms): 9 s on 8 vCPUs (AMD EPYC).", "starting structures, relaxed by the learned potential PET-MAD-S 1.6 (63 atoms): 28 s on 4 vCPUs (AMD EPYC).", "r²SCAN+rVV10 relaxations in our DFT code, with searches for lower electronic states, 28 runs (63 to 64 atoms): 47 to 907 s each on 16 vCPUs (AMD EPYC, Intel Xeon).", "a search for resting places and paths, by the learned potential PET-MAD-S 1.6 (64 atoms): 905 s on 8 vCPUs (AMD EPYC).", "r²SCAN+rVV10 climbing elastic band in our DFT code, with a search for lower electronic states at its top, 7 runs (64 atoms): 796 to 3,270 s each on 16 vCPUs (AMD EPYC, Intel Xeon).", "single points in our DFT code, with searches for lower electronic states, by r²SCAN+rVV10, rev-vdW-DF2, RPBE, 6 runs (1 to 64 atoms): 136 to 990 s each on 16 vCPUs (AMD EPYC, Intel Xeon).", "HSE06+rVV10 single point in our DFT code, started from r²SCAN+rVV10's, with searches for lower electronic states, 4 runs (64 atoms): 26 to 31 s each on one H100.", "single points in our DFT code, with searches for lower electronic states, by r²SCAN+rVV10 (63 atoms): 176 s on 16 vCPUs (Intel Xeon).", "HSE06+rVV10 single point in our DFT code, started from r²SCAN+rVV10's, with searches for lower electronic states, 2 runs (1 to 63 atoms): 23 to 25 s each on one H200.", "r²SCAN+rVV10 relaxation of the solid metal in our DFT code (2 atoms): 20 s on 8 vCPUs (AMD EPYC)."]}